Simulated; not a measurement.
{"formula": "K2TiO3", "space_group": "Cmcm", "property": "Seebeck coefficient against doping and temperature", "of": {"carriers": "holes"}, "method": {"name": "Boltzmann equation at a constant relaxation time, on r²SCAN's bands with spin–orbit coupling", "program": "The DFT code and BoltzTraP2 26.3.1", "known_error": "In our only tests with gaps over 1 eV in r²SCAN, on three oxides and TiCoSb, whose gaps reach 2.2 eV, it fell short of all 14 measured coefficients, typically by a third."}, "notes": ["BoltzTraP2 interpolated the bands from 123 k-points that symmetry leaves distinct, and misses further points near the edges by about 1 meV.", "Each mass is that of one parabolic band with as many holes and the same conductivity or Seebeck coefficient.", "While one sign of carrier conducts, the coefficient depends on how the relaxation time changes with energy, and not on its length. The second set of values has scattering in proportion to the density of states, which in doped crystals missed measurements by more, nearly always falling short, and sometimes had the wrong sign.", "Doping only moves the Fermi level in the static crystal's bands, which is crude at 10²¹ per cm³. Phonon drag and polarons are left out, and whether the crystal can be so doped or so heated isn't calculated.", "The remaining notes are on the crystal's structure and ground state.", "In a wide-gap oxide of Ti, V, Nb, Ta, Mo or W, the gap in r²SCAN is typically 0 to 15% below the measured edge of absorption, by our tests."], "caution": "Some of these results are doubtful; see the notes after them.", "structure": {"cell": {"a": 10.029, "b": 6.955, "c": 5.446}, "sites": [["K", "8g", 0.1624, 0.1482, 0.25], ["Ti", "4c", 0, 0.5852, 0.25], ["O", "4c", 0, 0.8379, 0.25], ["O", "8e", 0.3737, 0, 0]], "relaxed_in": "r²SCAN", "starting_structure": "a calculated one from the Materials Project"}, "values": {"net_doping_per_cm3": [1e+18, 1e+19, 1e+20, 1e+21], "seebeck_coefficient_microvolt_per_K": {"300 K": [688, 491, 297, 141], "600 K": [793, 595, 398, 208], "900 K": [833, 635, 437, 240]}, "seebeck_coefficient_with_scattering_by_density_of_states_microvolt_per_K": {"300 K": [609, 411, 218, 60], "600 K": [728, 530, 334, 159], "900 K": [791, 592, 395, 207]}, "seebeck_coefficient_by_axis_microvolt_per_K": {"a": {"300 K": [718, 521, 333, 172], "600 K": [823, 624, 427, 233], "900 K": [862, 663, 465, 268]}, "b": {"300 K": [652, 454, 258, 86], "600 K": [741, 543, 345, 157], "900 K": [792, 593, 395, 202]}, "c": {"300 K": [700, 502, 309, 152], "600 K": [803, 605, 407, 216], "900 K": [839, 641, 442, 245]}}, "conductivity_over_relaxation_time_1e18_per_ohm_m_s": {"300 K": [0.012, 0.12, 1.2, 9.8], "600 K": [0.009, 0.09, 0.89, 8.2], "900 K": [0.0074, 0.074, 0.73, 7.0]}, "conductivity_over_relaxation_time_by_axis_1e18_per_ohm_m_s": {"a": {"300 K": [0.00053, 0.0053, 0.052, 0.53], "600 K": [0.0005, 0.005, 0.05, 0.49], "900 K": [0.00047, 0.0047, 0.047, 0.46]}, "b": {"300 K": [0.0091, 0.09, 0.86, 5.3], "600 K": [0.0044, 0.044, 0.43, 3.4], "900 K": [0.0029, 0.029, 0.29, 2.5]}, "c": {"300 K": [0.028, 0.28, 2.7, 23], "600 K": [0.022, 0.22, 2.2, 21], "900 K": [0.019, 0.19, 1.9, 18]}}, "fermi_level_below_the_valence_band_top_eV": {"300 K": [-0.14, -0.08, -0.02, 0.06], "600 K": [-0.35, -0.23, -0.11, 0.02], "900 K": [-0.58, -0.41, -0.23, -0.04]}, "conductivity_mass_in_electron_masses": {"300 K": [2.3, 2.3, 2.3, 2.9], "600 K": [3.1, 3.1, 3.2, 3.4], "900 K": [3.8, 3.8, 3.8, 4.0]}, "seebeck_mass_in_electron_masses": {"300 K": [4.5, 4.5, 4.6, 5.6], "600 K": [5.1, 5.1, 5.1, 5.2], "900 K": [4.6, 4.6, 4.6, 4.5]}, "highest_power_factor_over_relaxation_time_1e10_W_per_m_K2_s": {"300 K": 19, "600 K": 36, "900 K": 40}, "doping_at_that_power_factor_per_cm3": {"300 K": 1e+21, "600 K": 1e+21, "900 K": 1e+21}, "seebeck_coefficient_at_that_power_factor_microvolt_per_K": {"300 K": 141, "600 K": 208, "900 K": 240}, "gap_of_these_bands_eV": 3.98}, "ground_state": {"method": "r²SCAN", "program": "dft", "energy_above_hull_meV_per_atom": 0, "magnetic_order": "none"}, "notes_on_the_results": {"notes": ["The bands have a gap of 3.98 eV, against a gap of 3.98 eV without spin–orbit coupling.", "Within 0.3 eV of their top, the valence bands have maxima at the zone-boundary point k = (1, 0, 0) (one valley) and at the zone-boundary point k = (1, 0, 0) (one valley, 0.07 eV lower). Here k is in the reciprocal axes of the conventional cell. Valleys with a barrier of under 15 meV between them count as one.", "The values without an axis are for grains of all orientations side by side. It can conduct under 5% as well along a as it does at best, so the coefficient there is of little use.", "The highest power factor is sought among the dopings of 10¹⁷ to 10²¹ per cm³ that give the coefficient the carriers' own sign, and leave the Fermi level within 0.5 eV of the gap. At 300, 600 and 900 K it is still rising at one of those limits."]}, "run_times": {"this_property": ["r²SCAN+SOC single point with band energies, 2 runs (12 atoms, 75 k-points): 10 s (bands at 45 k-points) and 19 s (bands at 110 k-points) on 16 vCPUs (AMD EPYC).", "BoltzTraP2, band interpolation and Boltzmann transport (12 atoms, 11 bands, 123 irreducible k-points): 7 s on 4 vCPUs (AMD EPYC).", "BoltzTraP2, band interpolation and search for valleys (12 atoms, 11 bands, 123 irreducible k-points): 3 s on 4 vCPUs (AMD EPYC).", "Together these used 8.4 vCPU-minutes."]}}